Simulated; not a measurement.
{"formula": "C36H22F10", "space_group": "P-1", "property": "electric field gradients and quadrupole couplings", "method": {"name": "r²SCAN+rVV10", "program": "dft", "known_error": "In our tests on 74 crystals, 83 quadrupole couplings of various elements lay typically 10% from the measured ones, and within 25% four times in five, though small ones can be far off."}, "notes": ["The gradients are for atoms at rest. Vzz is the tensor's principal value of largest size. A coupling is the size of eQVzz/h, for the isotope's tabulated quadrupole moment Q (Stone, IAEA, INDC(NDS)-0833, 2021). A site's number counts its element's sites in the structure's order.", "Our tests had no ²H. Where water or a CH₃, NH₃ or NH₄ group turns, a measured coupling is an average, and can be far smaller."], "caution": "The crystal's structure or ground state is in some doubt; see the notes after the results.", "structure": {"cell": {"a": 5.911, "b": 8.269, "c": 13.903, "alpha": 82.63, "beta": 86.45, "gamma": 84.49}, "sites": [["C", "2i", 0.0045, 0.0106, 0.2777], ["C", "2i", 0.0158, 0.507, 0.2744], ["C", "2i", 0.0221, 0.3759, 0.1263], ["C", "2i", 0.0266, 0.8823, 0.1294], ["C", "2i", 0.1004, 0.0464, 0.3653], ["C", "2i", 0.1147, 0.5467, 0.3598], ["C", "2i", 0.122, 0.4046, 0.2089], ["C", "2i", 0.1234, 0.9109, 0.2131], ["C", "2i", 0.1933, 0.5515, 0.8946], ["C", "2i", 0.1916, 0.0483, 0.8923], ["C", "2i", 0.1995, 0.4189, 0.7511], ["C", "2i", 0.2148, 0.9203, 0.7455], ["C", "2i", 0.3035, 0.4465, 0.8331], ["C", "2i", 0.3119, 0.9496, 0.8293], ["C", "2i", 0.3053, 0.985, 0.3993], ["C", "2i", 0.3118, 0.4787, 0.3989], ["C", "2i", 0.3959, 0.0298, 0.4838], ["C", "2i", 0.3995, 0.532, 0.4813], ["H", "2i", -0.0036, 0.1323, 0.4065], ["H", "2i", 0.0185, 0.6432, 0.3951], ["H", "2i", 0.1211, 0.8053, 0.0804], ["H", "2i", 0.2665, 0.0708, 0.9579], ["H", "2i", 0.293, 0.8558, 0.2284], ["H", "2i", 0.3089, 0.8428, 0.6965], ["H", "2i", 0.2925, 0.1174, 0.5241], ["H", "2i", 0.3015, 0.6306, 0.5147], ["H", "2i", 0.4119, 0.3801, 0.3673], ["H", "2i", 0.4121, 0.8977, 0.3605], ["H", "2i", 0.4814, 0.8953, 0.8457], ["F", "2i", 0.1307, 0.276, 0.0673], ["F", "2i", 0.2929, 0.5836, 0.9722], ["F", "2i", 0.3085, 0.312, 0.6961], ["F", "2i", 0.3303, 0.3305, 0.2238], ["F", "2i", 0.507, 0.3709, 0.8542]], "relaxed_in": "r²SCAN+rVV10", "starting_structure": "a measured one from the Crystallography Open Database"}, "values": {"sites": {"C1": {"Vzz_1e21_V_per_m2": 2.81, "asymmetry": 0.26}, "C2": {"Vzz_1e21_V_per_m2": 1.26, "asymmetry": 0.31}, "C3": {"Vzz_1e21_V_per_m2": 4.29, "asymmetry": 0.41}, "C4": {"Vzz_1e21_V_per_m2": 3.06, "asymmetry": 0.11}, "C5": {"Vzz_1e21_V_per_m2": 2.62, "asymmetry": 0.46}, "C6": {"Vzz_1e21_V_per_m2": 2.22, "asymmetry": 0.75}, "C7": {"Vzz_1e21_V_per_m2": 4.27, "asymmetry": 0.52}, "C8": {"Vzz_1e21_V_per_m2": 2.83, "asymmetry": 0.14}, "C9": {"Vzz_1e21_V_per_m2": 4.09, "asymmetry": 0.51}, "C10": {"Vzz_1e21_V_per_m2": 2.99, "asymmetry": 0.14}, "C11": {"Vzz_1e21_V_per_m2": 4.13, "asymmetry": 0.6}, "C12": {"Vzz_1e21_V_per_m2": 2.74, "asymmetry": 0.27}, "C13": {"Vzz_1e21_V_per_m2": 4.27, "asymmetry": 0.4}, "C14": {"Vzz_1e21_V_per_m2": 3.06, "asymmetry": 0.08}, "C15": {"Vzz_1e21_V_per_m2": 2.89, "asymmetry": 0.34}, "C16": {"Vzz_1e21_V_per_m2": 3.11, "asymmetry": 0.19}, "C17": {"Vzz_1e21_V_per_m2": 2.83, "asymmetry": 0.36}, "C18": {"Vzz_1e21_V_per_m2": 2.88, "asymmetry": 0.38}, "H1": {"Vzz_1e21_V_per_m2": 2.81, "asymmetry": 0.08, "Vzz_axis": "towards a neighbouring C", "isotope": "2H", "quadrupole_coupling_size_MHz": 0.194, "highest_NQR_line_MHz": 0.15}, "H2": {"Vzz_1e21_V_per_m2": 2.82, "asymmetry": 0.09, "Vzz_axis": "towards a neighbouring C", "isotope": "2H", "quadrupole_coupling_size_MHz": 0.195, "highest_NQR_line_MHz": 0.151}, "H3": {"Vzz_1e21_V_per_m2": 2.87, "asymmetry": 0.05, "Vzz_axis": "towards a neighbouring C", "isotope": "2H", "quadrupole_coupling_size_MHz": 0.198, "highest_NQR_line_MHz": 0.151}, "H4": {"Vzz_1e21_V_per_m2": 2.9, "asymmetry": 0.06, "Vzz_axis": "towards a neighbouring C", "isotope": "2H", "quadrupole_coupling_size_MHz": 0.201, "highest_NQR_line_MHz": 0.154}, "H5": {"Vzz_1e21_V_per_m2": 2.88, "asymmetry": 0.07, "Vzz_axis": "towards a neighbouring C", "isotope": "2H", "quadrupole_coupling_size_MHz": 0.199, "highest_NQR_line_MHz": 0.153}, "H6": {"Vzz_1e21_V_per_m2": 2.88, "asymmetry": 0.07, "Vzz_axis": "towards a neighbouring C", "isotope": "2H", "quadrupole_coupling_size_MHz": 0.199, "highest_NQR_line_MHz": 0.153}, "H7": {"Vzz_1e21_V_per_m2": 2.8, "asymmetry": 0.07, "Vzz_axis": "towards a neighbouring C", "isotope": "2H", "quadrupole_coupling_size_MHz": 0.193, "highest_NQR_line_MHz": 0.148}, "H8": {"Vzz_1e21_V_per_m2": 2.8, "asymmetry": 0.07, "Vzz_axis": "towards a neighbouring C", "isotope": "2H", "quadrupole_coupling_size_MHz": 0.194, "highest_NQR_line_MHz": 0.149}, "H9": {"Vzz_1e21_V_per_m2": 2.86, "asymmetry": 0.06, "Vzz_axis": "towards a neighbouring C", "isotope": "2H", "quadrupole_coupling_size_MHz": 0.197, "highest_NQR_line_MHz": 0.151}, "H10": {"Vzz_1e21_V_per_m2": 2.82, "asymmetry": 0.07, "Vzz_axis": "towards a neighbouring C", "isotope": "2H", "quadrupole_coupling_size_MHz": 0.195, "highest_NQR_line_MHz": 0.149}, "H11": {"Vzz_1e21_V_per_m2": 2.88, "asymmetry": 0.06, "Vzz_axis": "towards a neighbouring C", "isotope": "2H", "quadrupole_coupling_size_MHz": 0.199, "highest_NQR_line_MHz": 0.152}, "F1": {"Vzz_1e21_V_per_m2": 29.1, "asymmetry": 0.11}, "F2": {"Vzz_1e21_V_per_m2": 28.9, "asymmetry": 0.15}, "F3": {"Vzz_1e21_V_per_m2": 28.4, "asymmetry": 0.13}, "F4": {"Vzz_1e21_V_per_m2": 28.2, "asymmetry": 0.16}, "F5": {"Vzz_1e21_V_per_m2": 29.1, "asymmetry": 0.12}}}, "ground_state": {"method": "r²SCAN+rVV10", "program": "dft", "energy_above_hull_meV_per_atom": 292, "magnetic_order": "none"}, "notes_on_the_results": {"notes": ["The remaining notes are on the crystal's structure and ground state.", "Its volume ends 6% smaller than in the measured structure from which it began. The calculation leaves out thermal and zero-point expansion.", "In our tests on crystals of molecules, so narrow a gap in r²SCAN+rVV10 was typically 25 to 40% narrower than HSE06's, which may itself be too narrow."]}, "run_times": {"this_property": ["r²SCAN+rVV10 single point with electric field gradients (68 atoms, 72 k-points): 47 s on 16 vCPUs (Intel Xeon)."]}}